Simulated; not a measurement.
{"formula": "Mg6PdAu5", "space_group": "Immm", "property": "plasma frequency and Fermi velocity", "method": {"name": "r²SCAN", "program": "The DFT code and BoltzTraP2 26.3.1", "known_error": "In our tests on 28 metals, its plasma frequencies missed the measured ones by 13% in the median and were mostly too high, most of all in the magnets Fe and FeSn, at 1.7 and 2.6 times the measured."}, "notes": ["BoltzTraP2 interpolated the bands from 9786 irreducible k-points. The sums over the Fermi surface are at 300 K, without spin–orbit coupling. The plasma frequency is Drude's, unscreened. All electrons are taken to have one mean free path λ, which isn't calculated. Correlations that make electrons heavier are left out."], "structure": {"cell": {"a": 4.578, "b": 6.545, "c": 13.749}, "sites": [["Mg", "4g", 0, 0.2471, 0], ["Mg", "8l", 0, 0.2515, 0.3352], ["Pd", "2b", 0, 0.5, 0.5], ["Au", "2c", 0.5, 0.5, 0], ["Au", "4i", 0, 0, 0.1646], ["Au", "4j", 0.5, 0, 0.331]], "relaxed_in": "r²SCAN", "starting_structure": "a calculated one from the Alexandria database"}, "values": {"plasma_frequency_eV": 7.8, "rms_fermi_velocity_1e5_m_per_s": 12.2, "resistivity_times_mean_free_path_1e-16_ohm_m2": 10.2, "lowest_plasma_frequency_eV": 7.55, "highest_plasma_frequency_eV": 7.93, "resistivity_times_mean_free_path_along_best_axis_1e-16_ohm_m2": 9.87, "resistivity_times_mean_free_path_along_worst_axis_1e-16_ohm_m2": 10.8}, "ground_state": {"method": "r²SCAN", "program": "dft", "energy_above_hull_meV_per_atom": 0, "magnetic_order": "none"}, "notes_on_the_results": {"notes": ["The plasma frequency is 7.93 eV along b, 7.92 along a and 7.55 along c, with a root mean square of 7.80. On their own k-mesh, these sums have 0.27 states per eV and atom at the Fermi level.", "The resistivity times λ is 9.87 × 10⁻¹⁶ Ω m² along a, 9.91 along b and 10.8 along c, with a harmonic mean of 10.2."]}, "run_times": {"this_property": ["r²SCAN single point with band energies, 24 runs (12 atoms, 240 k-points): from 10 s (bands at 66 k-points) to 42 s (bands at 978 k-points) on 16 vCPUs (AMD EPYC), summing to 10 min.", "BoltzTraP2, band interpolation and Boltzmann transport, 4 runs (12 atoms, 7 bands): from 12 s (438 irreducible k-points) to 18 s (1,178 irreducible k-points) on 4 vCPUs (AMD EPYC), summing to 56 s.", "BoltzTraP2, band interpolation and Boltzmann transport, 2 runs (12 atoms, 7 bands): 64 s (3,306 irreducible k-points) and 8.6 min (9,786 irreducible k-points) on 32 vCPUs (AMD EPYC).", "Together these used 8.0 vCPU-hours."]}}